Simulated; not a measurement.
{"formula": "YAgTeSe", "space_group": "P2_1", "property": "relaxed structure and formation energy", "method": {"name": "r²SCAN+rVV10", "program": "dft", "known_error": "On compounds with a large volume per atom in our tests, it missed measured formation enthalpies by 0.06 eV per atom and volumes by 1.7% on average. Its competing phases and elements may have used any of our builds. Put on one zero, their energies agreed within 0.13 meV per atom in nine of ten, but about one magnetic run in fifty ended in another state."}, "notes": ["A learned potential took the relaxation's first steps, and DFT finished it. No distortion of lower symmetry was looked for, except any that an order of spins or orbitals brings, so the crystal may be unstable against one.", "The values with spin–orbit coupling rest on a further run, with no atom moved. All the others leave it out.", "The hull is built from a list of measured and predicted phases of these elements, in the same method. Most of those were relaxed by a learned potential and then loosely by DFT, which in a few left the potential's cell as it was.", "In our tests the cohesive energies of 22 transition metals missed by 0.4 eV per atom on average, and a compound carries its elements' errors in proportion.", "Our list of phases has no other structure of this formula, so none was compared.", "r²SCAN+rVV10 puts Cu's and Ag's filled d levels too high, so such a compound's gap is typically 0.6 to 1.1 eV too narrow, and can close."], "structure": {"cell": {"a": 4.435, "b": 6.944, "c": 6.935, "beta": 91.11}, "sites": [["Ag", "2a", 0.0024, 0, 0.2471], ["Y", "2a", 0.2107, 0.4832, 0.2757], ["Te", "2a", 0.2921, 0.1963, 0.9476], ["Se", "2a", 0.2717, 0.7889, 0.546]], "relaxed_in": "r²SCAN+rVV10", "before_relaxation": {"source": "a calculated one from the Open Quantum Materials Database", "space_group": "P2_1", "cell": {"a": 4.512, "b": 6.954, "c": 6.944, "beta": 91.1}, "sites": [["Ag", "2a", 0.0022, 0, 0.2466], ["Y", "2a", 0.2032, 0.4892, 0.2758], ["Te", "2a", 0.296, 0.1988, 0.9494], ["Se", "2a", 0.2744, 0.7935, 0.5477]]}}, "values": {"formation_energy_eV_per_atom": -1.247, "energy_above_hull_meV_per_atom": 48, "cohesive_energy_eV_per_atom": 4.43, "band_gap_eV": 1.04, "gap_is_direct": true, "least_direct_gap_eV": 1.04, "density_g_per_cm3": 6.27, "volume_Å3_per_atom": 26.69, "magnetic_order": "none", "formation_energy_with_spin_orbit_eV_per_atom": -1.241, "band_gap_with_spin_orbit_eV": 0.99, "least_direct_gap_with_spin_orbit_eV": 0.99, "dimensions_of_bonding": 3, "is_polar": true, "nearest_neighbours_Å": {"Ag–Se": 2.76, "Ag–Te": 2.81, "Y–Se": 2.83}, "neighbours": {"Ag": "2 Se at 2.76 and 2.79 Å, 2 Te at 2.81 and 2.82 Å and 2 Y at 3.46 and 3.48 Å [AgSe₂Te₂ tetrahedron, angles 99 to 127°]", "Y": "3 Se (1 at 2.83, 1 at 2.84 and 1 at 2.92 Å), 3 Te (1 at 3.05, 1 at 3.07 and 1 at 3.10 Å) and 2 Ag at 3.46 and 3.48 Å [YSe₃Te₃ octahedron, angles 81 to 101°]", "Te": "2 Ag at 2.81 and 2.82 Å and 3 Y (1 at 3.05, 1 at 3.07 and 1 at 3.10 Å)", "Se": "2 Ag at 2.76 and 2.79 Å and 3 Y (1 at 2.83, 1 at 2.84 and 1 at 2.92 Å)"}, "lowest_mixture_of_other_formulas": [{"formula": "Y2Se3", "space_group": "Fddd", "share_of_atoms": 0.417, "formation_energy_eV_per_atom": -2.192, "structure_is_from": "the Materials Project"}, {"formula": "Ag2Te", "space_group": "P2_1/c", "share_of_atoms": 0.375, "formation_energy_eV_per_atom": -0.081, "structure_is_from": "the Materials Project"}, {"formula": "Y2Te3", "space_group": "Fddd", "share_of_atoms": 0.208, "formation_energy_eV_per_atom": -1.685, "structure_is_from": "the Materials Project"}], "energy_above_that_mixture_meV_per_atom": 48}, "notes_on_the_results": {"notes": ["Through its 2 Te and 2 Se, Ag shares edges with 4 Y, and corners with 4 Ag (Ag–Te/Se–Ag 120 to 126°) and 4 Y. Through its 3 Te and 3 Se, Y shares edges with 4 Ag and 2 Y, and corners with 4 Ag and 8 Y (Y–Se/Te–Y 125 to 141°).", "The formation energy is relative to fcc Ag, hcp Y (ferromagnetic in r²SCAN+rVV10, unlike the real metal; the moments lower that metal by about 40 meV per Y atom), trigonal Te and trigonal Se.", "No moments survive from a start with parallel spins.", "The band gap is direct, at Γ."]}, "run_times": {"relaxation_and_ground_state": ["The learned potential PET-MAD, first guess at the structure, which DFT may not use (8 atoms): 21 s on 4 vCPUs (AMD EPYC).", "r²SCAN+rVV10 single point, 3 runs (8 atoms): from 8 s (24 k-points) to 19 s (180 k-points) on 4 vCPUs (AMD EPYC), summing to 45 s.", "r²SCAN+rVV10 relaxation (8 atoms, 48 k-points, 6 steps): 22 s on 4 vCPUs (AMD EPYC).", "r²SCAN+rVV10 single point with band energies (8 atoms, 48 k-points, bands at 111 k-points): 12 s on 16 vCPUs (AMD EPYC).", "r²SCAN+rVV10 single point with band energies, 2 runs (8 atoms, 48 k-points): 12 s (bands at 10 k-points) and 13 s (bands at 15 k-points) on 4 vCPUs (AMD EPYC).", "r²SCAN+rVV10+SOC single point with band energies (8 atoms, 24 k-points, bands at 13 k-points): 16 s on 16 vCPUs (AMD EPYC).", "Together these used 15 vCPU-minutes."]}}